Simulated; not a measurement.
{"formula": "PdBr4Cl", "space_group": "P-1", "property": "relaxed structure and formation energy", "method": {"name": "r²SCAN+rVV10", "program": "dft", "known_error": "On crystals of molecules or chains in our tests, it missed measured formation enthalpies by 0.07 eV per atom and volumes by 3% on average. Its competing phases and elements may have used any of our builds. Put on one zero, their energies agreed within 0.13 meV per atom in nine of ten, but about one magnetic run in fifty ended in another state."}, "notes": ["DFT took every step of the relaxation. No distortion of lower symmetry was looked for, except any that an order of spins or orbitals brings, so the crystal may be unstable against one.", "The hull is built from a list of measured and predicted phases of these elements, in the same method. Most of those were relaxed by a learned potential and then loosely by DFT, which in a few left the potential's cell as it was.", "In our tests the cohesive energies of 22 transition metals missed by 0.4 eV per atom on average, and a compound carries its elements' errors in proportion.", "A label such as Br1 counts that element's sites, in the structure's order.", "The formation energy is relative to fcc Pd (ferromagnetic in r²SCAN+rVV10, unlike the real metal; the moments lower that metal by about 10 meV per Pd atom), solid Br₂ and Cl₂ molecules.", "Our list of phases has no other structure of this formula, so none was compared.", "Its gap is called direct or indirect in the zone of the magnetic cell, which is twice as large as the crystal's primitive cell and folds its bands.", "Without a U, the gap in r²SCAN+rVV10 of a compound with moments on an open d shell can be several times too narrow.", "r²SCAN+rVV10 can choose the wrong magnetic order, or give one to a crystal that really has none."], "caution": "Some of these results are doubtful; see the notes after them.", "values": {"formation_energy_eV_per_atom": -0.212, "energy_above_hull_meV_per_atom": 90, "cohesive_energy_eV_per_atom": 2.16, "band_gap_eV": 0.61, "gap_is_direct": false, "least_direct_gap_eV": 0.64, "density_g_per_cm3": 4.3, "volume_Å3_per_atom": 29.7, "magnetic_order": "antiferromagnetic", "kind_of_order_is_decided_in_this_method": false, "net_moment_μB_per_formula_unit": 0.0, "dimensions_of_bonding": 1, "is_polar": false, "nearest_neighbours_Å": {"Br–Cl": 2.22, "Pd–Br": 2.46}, "neighbours": {"Pd": "6 Br at 2.46 to 2.75 Å [PdBr₆ octahedron, uneven bonds, angles 66 to 105°]", "Br1": "1 Pd at 2.46 Å and 1 Br at 2.86 Å (Pd–Br–Br 62°)", "Br2": "2 Pd at 2.47 and 2.68 Å (92° apart)", "Br3": "1 Cl at 2.22 Å, 1 Pd at 2.75 Å and 1 Br at 2.86 Å", "Br4": "2 Pd at 2.47 and 2.49 Å (93° apart)", "Cl": "1 Br at 2.22 Å"}, "shortest_distances_of_other_pairs_Å": {"Pd–Pd": 3.6}, "lowest_mixture_of_other_formulas": [{"formula": "PdBr3", "space_group": "C2/c", "share_of_atoms": 0.444, "formation_energy_eV_per_atom": -0.351, "structure_is_by_analogy": true}, {"formula": "Br2", "share_of_atoms": 0.333}, {"formula": "PdCl3", "space_group": "C2/c", "share_of_atoms": 0.222, "formation_energy_eV_per_atom": -0.661, "structure_is_by_analogy": true}], "energy_above_that_mixture_meV_per_atom": 90}, "structure": {"cell": {"a": 6.282, "b": 6.315, "c": 9.436, "alpha": 100.03, "beta": 101.39, "gamma": 97.18}, "sites": [["Pd", "2i", 0.2194, 0.461, 0.398], ["Br", "2i", 0.0029, 0.1825, 0.1857], ["Br", "2i", 0.067, 0.3037, 0.6114], ["Br", "2i", 0.2771, 0.5401, 0.1293], ["Br", "2i", 0.476, 0.7562, 0.583], ["Cl", "2i", 0.4936, 0.838, 0.1134]], "relaxed_in": "r²SCAN+rVV10", "before_relaxation": {"source": "a calculated one from the Alexandria database", "space_group": "C2/c", "cell": {"a": 8.058, "b": 17, "c": 6.606, "beta": 105.28}, "sites": [["Pd", "4e", 0, 0.057, 0.25], ["Br", "8f", 0.1816, 0.0524, 0.6201], ["Br", "8f", 0.1866, 0.1679, 0.1684], ["Cl", "4e", 0, 0.6553, 0.25]]}}, "notes_on_the_results": {"notes": ["The crystal's relaxation began in space group C2/c with 12 atoms in the primitive cell, and didn't keep that symmetry.", "The strongest bonds, judged by their lengths, form chains, and the shortest contact between those is Cl–Cl at 3.21 Å.", "Started from a learned potential's guess instead, DFT relaxes the crystal into another form, which isn't clearly lower.", "The magnetic order is undecided, since the lowest states are too close to rank with confidence.", "The pattern of the opposed spins is in doubt, since the order that was lowest in rougher runs seems to lack a change of structure by which the ground state gained. The gap depends on the order: in r²SCAN+rVV10 and on the same k-points, another state, with a net moment of 1.0 μB per formula unit, has a gap that is 0.09 eV narrower."]}, "run_times": {"relaxation_and_ground_state": ["The learned potential PET-MAD, first guess at the structure, which DFT may not use (12 atoms): 12 s on 4 vCPUs (AMD EPYC).", "r²SCAN+rVV10 single point, 4 runs (12 atoms): from 14 s (63 k-points, light settings) to 27 s (24 k-points, spin-polarised) on 4 vCPUs (Intel Xeon), summing to 76 s.", "r²SCAN+rVV10 single point, 42 runs (spin-polarised, light settings): from 7 s (12 atoms, 60 k-points) to 65 s (48 atoms, 20 k-points) on 16 vCPUs (Intel Xeon), summing to 14 min.", "r²SCAN+rVV10 relaxation, 24 runs (spin-polarised): from 13 s (12 atoms, 48 k-points, 2 steps) to 7.5 min (48 atoms, 18 k-points, 26 steps) on 16 vCPUs (Intel Xeon), summing to 42 min.", "r²SCAN+rVV10 relaxation, unconverged (24 atoms, 30 k-points, spin-polarised, 30 steps): 11 min on 16 vCPUs (Intel Xeon).", "r²SCAN+rVV10 single point with band energies, 3 runs (24 atoms, 144 k-points, spin-polarised): from 1.9 min (bands at 31 k-points) to 2.3 min (bands at 15 k-points) on 16 vCPUs (Intel Xeon), summing to 6.6 min.", "Together these used 20 vCPU-hours."]}}